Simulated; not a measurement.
{"formula": "Sr2Pd4Sn3Bi", "space_group": "P-4m2", "property": "plasma frequency and Fermi velocity", "method": {"name": "r²SCAN", "program": "The DFT code and BoltzTraP2 26.3.1", "known_error": "In our tests on 28 metals, its plasma frequencies missed the measured ones by 13% in the median and were mostly too high, most of all in the magnets Fe and FeSn, at 1.7 and 2.6 times the measured."}, "notes": ["BoltzTraP2 interpolated the bands from 576 irreducible k-points. The sums over the Fermi surface are at 300 K, without spin–orbit coupling. The plasma frequency is Drude's, unscreened. All electrons are taken to have one mean free path λ, which isn't calculated. Correlations that make electrons heavier are left out."], "values": {"plasma_frequency_eV": 4.53, "rms_fermi_velocity_1e5_m_per_s": 6.36, "resistivity_times_mean_free_path_1e-16_ohm_m2": 16.0, "lowest_plasma_frequency_eV": 2.79, "highest_plasma_frequency_eV": 5.18, "resistivity_times_mean_free_path_along_best_axis_1e-16_ohm_m2": 12.1, "resistivity_times_mean_free_path_along_worst_axis_1e-16_ohm_m2": 45.6}, "structure": {"cell": {"a": 4.738, "c": 10.67}, "sites": [["Sr", "2g", 0, 0.5, 0.2417], ["Pd", "1a", 0, 0, 0], ["Pd", "1b", 0.5, 0.5, 0], ["Pd", "2g", 0, 0.5, 0.6367], ["Sn", "1c", 0.5, 0.5, 0.5], ["Sn", "2g", 0, 0.5, 0.8848], ["Bi", "1d", 0, 0, 0.5]], "relaxed_in": "r²SCAN", "starting_structure": "a calculated one from the Alexandria database"}, "ground_state": {"method": "r²SCAN", "program": "dft", "energy_above_hull_meV_per_atom": 26, "magnetic_order": "none"}, "notes_on_the_results": {"notes": ["The plasma frequency is 5.18 eV in the ab plane and 2.79 along c, with a root mean square of 4.53. On their own k-mesh, these sums have 0.46 states per eV and atom at the Fermi level.", "The resistivity times λ is 12.1 × 10⁻¹⁶ Ω m² in the ab plane and 45.6 along c, with a harmonic mean of 16.0."]}, "run_times": {"this_property": ["r²SCAN single point with band energies (10 atoms, 196 k-points, bands at 40 k-points): 32 s on 4 vCPUs (AMD EPYC).", "r²SCAN single point with band energies, 6 runs (10 atoms, 196 k-points): from 10 s (bands at 98 k-points) to 39 s (bands at 320 k-points) on 16 vCPUs (AMD EPYC), summing to 2.6 min.", "BoltzTraP2, band interpolation and Boltzmann transport, 4 runs (10 atoms, 7 bands): from 7 s (40 irreducible k-points) to 11 s (576 irreducible k-points) on 4 vCPUs (AMD EPYC), summing to 36 s.", "Together these used 47 vCPU-minutes."]}}